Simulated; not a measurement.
{"formula": "Dy2Au2Sn", "space_group": "P4_2/mnm", "property": "Mössbauer parameters", "of": {"nucleus": "119Sn"}, "method": {"name": "r²SCAN", "program": "our DFT code", "known_error": "In our tests its isomer shifts missed 27 measured ones by 0.12 mm/s on average, and its splittings were typically a quarter off, and too large for tin(II)."}, "notes": ["The parameters are for atoms at rest. Velocities are for the γ ray of 23.87 keV. The splitting has the sign of eQVzz, for the excited level's tabulated quadrupole moment Q of −132 mb (Stone, IAEA, INDC(NDS)-0833, 2021).", "The isomer shift is against CaSnO₃ or SnO₂, from the density at the nucleus by a straight line that is fitted to the measured shifts of 27 sites. How well it ranks similar crystals hasn't been tested. Any hyperfine field from the 4f moments of Dy is left out.", "Spin–orbit coupling is left out, which can move the gradients at and beside Au and Sn. In our tests it moved some heavy elements' by next to nothing, and Bi's in Bi₂Se₃ by over half.", "The remaining notes are on the crystal's structure and ground state.", "Dy is calculated as trivalent, with its 4f electrons held in the core, so their moment and levels are left out. Its PAW file is pslibrary's, regenerated with an added f projector that was set by agreement with VASP.", "The ground state's values with spin–orbit coupling are our DFT code's without it, plus the changes that VASP finds in r²SCAN, since our DFT code can't add it with our PAW files that hold 4f electrons in the core."], "caution": "The crystal's structure or ground state is in some doubt; see the notes after the results.", "values": {"sites": {"Sn": {"isomer_shift_mm_per_s": 1.96, "quadrupole_splitting_mm_per_s": -0.28, "Vzz_1e21_V_per_m2": 3.41, "asymmetry": 0, "Vzz_axis": "along c"}}}, "structure": {"cell": {"a": 7.846, "c": 7.503}, "sites": [["Dy", "4f", 0.1608, 0.1608, 0], ["Dy", "4g", 0.3196, 0.6804, 0], ["Au", "8j", 0.3725, 0.3725, 0.2289], ["Sn", "4d", 0, 0.5, 0.25]], "relaxed_in": "r²SCAN", "starting_structure": "a calculated one from the Materials Project"}, "ground_state": {"method": "r²SCAN", "program": "our DFT code", "energy_above_hull_meV_per_atom": 40, "magnetic_order_without_4f_moments": "none"}, "notes_on_the_results": {"notes": ["At Sn, a coarser mesh of k-points changes the quadrupole splitting by 0.02 mm/s.", "By Löwdin's projections, Sn's valence shell holds 1.49 s and 3.04 p electrons, of which the p orbital along the axis of Vzz holds 0.95 electrons, and the two across it 1.05 each on average. These counts move charge from anions to cations, so they compare only between sites with like neighbours, and to about 0.03 electron. In our tests an imbalance of under 0.2 electron followed the gradient poorly. In a few test crystals an s electron was worth about +3.6 mm/s of shift, and a p electron −0.4.", "The remaining notes are on the crystal's structure and ground state.", "Learned potentials relaxed some other structures of this formula and put them higher, and DFT didn't calculate them, so one may still be lower."]}, "run_times": {"this_property": ["Our DFT code, r²SCAN single point with electric field gradients, 2 runs (20 atoms): 18 s (200 k-points) and 26 s (384 k-points) on 16 vCPUs (AMD EPYC).", "Our DFT code, r²SCAN single point (20 atoms, 200 k-points): 25 s on 16 vCPUs (AMD EPYC).", "Together these used 18 vCPU-minutes."]}}